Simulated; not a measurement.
{"formula": "VO(SeO3)", "space_group": "P2_1/c", "property": "Bader charges", "method": {"name": "r²SCAN+U (U = 1 eV on V), with Bader's analysis of the density", "program": "our DFT code", "known_error": "In our tests on over 100 crystals, our DFT code's and VASP's mean charges of an element differed by 0.01 e in the median, and by about 0.3 e at most, in perchlorates, where our DFT code's match a calculation with all the electrons."}, "notes": ["Sites are numbered by element in the order of the structure's list, and are given only where an element's atoms differ by 0.05 e or more.", "A Bader charge is not an oxidation state: in a salt it's usually smaller, and in an alloy it also counts how the atoms share the space.", "Our own script averages the atoms' charges, and gives any maximum of the density on a bond between two like atoms of a non-metal or metalloid to those atoms.", "The remaining notes are on the crystal's structure and ground state.", "r²SCAN+U can choose the wrong magnetic order, or give one to a crystal that really has none.", "A U can give moments to a compound with one d electron that really has none, as it does the metal SrVO₃, and VO₂, whose ions really pair."], "caution": "The crystal's structure or ground state is in some doubt; see the notes after the results.", "structure": {"cell": {"a": 3.958, "b": 9.815, "c": 8.063, "beta": 98.71}, "sites": [["V", "4e", 0.0284, 0.0039, 0.3051], ["Se", "4e", 0.1896, 0.7095, 0.5309], ["O", "4e", 0.0169, 0.1293, 0.5035], ["O", "4e", 0.1113, 0.1154, 0.8944], ["O", "4e", 0.1253, 0.6646, 0.3258], ["O", "4e", 0.4355, 0.5063, 0.805]], "relaxed_in": "r²SCAN+U (U = 1 eV on V)", "starting_structure": "a calculated one from the Materials Project"}, "values": {"mean_charges_e": {"V": 2.17, "Se": 2.15, "O": -1.08}, "charges_of_unlike_sites_e": {"O1": -1.15, "O2": -1.12, "O3": -1.14, "O4": -0.91}, "mean_basin_volumes_Å3": {"V": 7.5, "Se": 14.2, "O": 13.9}}, "ground_state": {"method": "r²SCAN+U", "program": "our DFT code", "energy_above_hull_meV_per_atom": 8, "magnetic_order": "ferromagnetic", "kind_of_order_is_decided_in_this_method": false}, "notes_on_the_results": {"notes": ["The remaining notes are on the crystal's structure and ground state.", "The magnetic order is undecided, since the lowest states are too close to rank with confidence.", "The gap depends on the order: in r²SCAN+U and on the same k-points, another state, with opposed spins and no net moment, has a gap that is 0.18 eV wider."]}, "run_times": {"this_property": ["Our DFT code, r²SCAN+U single point with Bader charges (24 atoms, 128 k-points, spin-polarised): 52 s on 16 vCPUs (AMD EPYC)."]}}